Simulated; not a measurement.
{"formula": "Cu2CdO4", "space_group": "I4_1/a", "property": "surface energy and band edges", "of": {"face": "(2 1 1)", "terminations": ["O, with CdO at 0.31 Å beneath it as cut", "Cu, with O at 0.58 Å beneath it as cut"]}, "method": {"name": "r²SCAN on a slab, with HSE06 for the band edges that are marked so", "program": "dft", "known_error": "We haven't tested such a face's values against measurement."}, "notes": ["The surface stress is rough: in our test on one face of a metal, it went from 0.8 to 1.9 N/m with the mesh and the thickness.", "The cut breaks 9.8 Cd–O (2.39 to 2.42 Å) and 6.5 Cu–O (1.83 Å) bonds per nm², for the two new faces together.", "The slab's two sides differ, so its energy and stress are their means, and any pair of numbers is in the order of the terminations.", "The slab is bare and stoichiometric. A learned potential (PET-OMat) chose its cut and starting positions, from which r²SCAN relaxed it, with its middle held. A reconstruction may have been missed.", "The remaining notes are on the crystal's structure and ground state.", "The gap of an oxide of Zn, Cd, In or tetravalent Sn in r²SCAN is often half the real one."], "caution": "Some of these results are doubtful; see the notes after them.", "structure": {"origin_choice": 2, "cell": {"a": 5.648, "c": 9.355}, "sites": [["Cu", "8c", 0, 0, 0], ["Cd", "4b", 0, 0.25, 0.625], ["O", "16f", 0.1422, 0.0284, 0.8251]], "relaxed_in": "r²SCAN", "starting_structure": "a calculated one from the Materials Project", "slab": {"atoms": 112, "thickness_A": 19.5, "surface_cell": {"a": 6.15, "b": 10.08, "gamma": 99.3}}}, "values": {"mean_surface_energy_J_per_m2": 1.35, "ionisation_energy_eV": null, "electron_affinity_eV": null, "mean_tensile_surface_stress_averaged_over_directions_N_per_m": 1.6, "outer_atoms_move_out_from_slab_middle_A": [{"O": -0.14}, {"Cu": -0.57}]}, "ground_state": {"method": "r²SCAN", "program": "dft", "energy_above_hull_meV_per_atom": 0, "magnetic_order": "none"}, "notes_on_the_results": {"notes": ["Once relaxed, the slab seems to have an electric field inside, which tilts its levels from one face to the other. So its levels are unreliable, and aren't given as values.", "Relaxing forms new Cu–O bonds of 1.90 Å in place of severed ones.", "It moves O atoms by up to 1.2 Å, so the values are of a face that has rearranged, and may no longer end as it was cut.", "The slab has no gap, because its faces have states of their own or charge passes between them. Moments or a larger reconstruction could open a gap and lower the energy.", "Another cut of this face, which the learned potential puts about as low or lower, wasn't calculated to the end or failed a check."]}, "run_times": {"this_property": ["The learned potential PET-OMat, first guess at the structure, which DFT may not use (14 atoms): 14 s on 4 vCPUs (AMD EPYC).", "The learned potential PET-OMat, screening and relaxations of candidate slabs, 3 runs (at most 128 atoms): from 58 s (1 face) to 6.7 min (12 faces) on 16 vCPUs (AMD EPYC), summing to 10 min.", "r²SCAN single point, 26 runs: from 16 s (14 atoms, 210 k-points) to 13 min (140 atoms, 54 k-points, cell with vacuum) on 16 vCPUs (AMD EPYC), summing to 88 min.", "r²SCAN single point, 2 runs (14 atoms): 16 s (225 k-points) and 19 s (175 k-points) on 4 vCPUs (AMD EPYC).", "r²SCAN relaxation in a fixed cell, 9 runs (cell with vacuum): from 67 s (70 atoms, 12 k-points, 6 steps) to 7.0 min (140 atoms, 24 k-points, 5 steps) on 16 vCPUs (AMD EPYC), summing to 29 min.", "HSE06 single point with band energies (14 atoms, 5×5×5 k-mesh, bands at 1 k-point): 26 s on 16 vCPUs (AMD EPYC).", "r²SCAN single point with band energies (14 atoms, 5×5×5 k-mesh, bands at 1 k-point): 8 s on 4 vCPUs (AMD EPYC).", "r²SCAN single point with band energies (140 atoms, 54 k-points, bands at 17 k-points, cell with vacuum): 15 min on 16 vCPUs (AMD EPYC).", "HSE06 single point, 3 runs (8 k-points, cell with vacuum): from 6.6 min (70 atoms) to 14 min (84 atoms) on 16 vCPUs (AMD EPYC), summing to 32 min.", "Together these used 47 vCPU-hours.", "These runs were for 6 cuts of its faces together."]}}